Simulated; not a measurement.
{"formula": "Pd3AuBi2Sb6", "space_group": "R-3", "property": "Mössbauer parameters", "of": {"nucleus": "197Au"}, "method": {"name": "r²SCAN", "program": "dft", "known_error": "Those of linear gold(I) were 11 to 38% too small, and those of square-planar gold(III) up to 1.9 mm/s off, most of all where the measured one is near zero."}, "notes": ["Spin–orbit coupling is left out, which can move the gradients at and beside Au, Bi and Sb. In our tests it moved some heavy elements' by next to nothing, and Bi's in Bi₂Se₃ by over half.", "The line was fitted to shifts from −1.47 to +2.45 mm/s, so one outside that range may be further off."], "caution": "Some of these results are doubtful; see the notes after them.", "structure": {"cell": {"a": 9.467, "c": 11.271}, "sites": [["Pd", "9d", 0.5, 0, 0.5], ["Au", "3b", 0, 0, 0.5], ["Bi", "6c", 0, 0, 0.1326], ["Sb", "18f", -0.0007, 0.2562, 0.6265]], "relaxed_in": "r²SCAN", "starting_structure": "a calculated one, made by putting other elements into a structure from the Materials Project or the Crystallography Open Database and relaxing it with the learned potential PET-OMat"}, "values": {"sites": {"Au": {"isomer_shift_mm_per_s": null, "quadrupole_splitting_mm_per_s": -0.14}}}, "ground_state": {"method": "r²SCAN", "program": "dft", "energy_above_hull_meV_per_atom": 25, "magnetic_order": "none"}, "notes_on_the_results": {"notes": ["The parameters are for atoms at rest. Velocities are for the γ ray of 77.3 keV. The splitting has the sign of eQVzz, for the ground level's tabulated quadrupole moment Q of +547 mb (Stone, IAEA, INDC(NDS)-0833, 2021).", "At Au the isomer shift comes out as +2.62 mm/s.", "At Au, a coarser mesh of k-points changes the quadrupole splitting by 0.05 mm/s.", "So its gradient, in 10²¹ V/m², isn't given as a value: Vzz = −1.32 along c and η = 0.", "By Löwdin's projections in the DFT code, Au's d orbitals hold 9.53 electrons, and dxy + dx²−y² − (dxz + dyz)/2 − dz² is −0.05, with z along the axis of Vzz. These counts move charge from anions to cations, so they compare only between sites with like neighbours, and to about 0.03 electron. A positive imbalance makes Vzz more positive, but uneven p orbitals, which aren't counted, often outweigh it.", "The isomer shift is against a source in Pt, from the density at the nucleus by a straight line that is fitted to the measured shifts of 12 sites. It misses those by nearly a fifth of their range, so the shift isn't given as a value."]}, "run_times": {"this_property": ["r²SCAN single point with electric field gradients (12 atoms, 686 k-points): 45 s on 4 vCPUs (AMD EPYC).", "r²SCAN single point with electric field gradients on a coarser k-mesh as a check (12 atoms, 324 k-points): 89 s on 4 vCPUs (Intel Xeon).", "r²SCAN single point (12 atoms, 324 k-points): 17 s on 16 vCPUs (AMD EPYC).", "Together these used 13 vCPU-minutes."]}}